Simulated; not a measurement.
{"material": "amorphous SiO₂/largely crystalline HfO₂ with an oxide layer of 75% Ac and 25% Pb", "family": "dipole layers between amorphous silica and largely crystalline hafnia", "design": {"dopant": "Pb", "codopant": "Ac", "share": 75}, "added_cations_1e14_per_cm2": {"Ac": 5.44, "Pb": 1.81}, "method": "Learned potentials made this structure. NEP89 quenched the two films, and PET-MAD relaxed them, and then, with every mass set to 25 u, melted the middle of the stack at 5000 K, held it at 3200 K for 4.5 ps, cooled it to 1400 K in 9 ps and then to 100 K, and relaxed it. r²SCAN at 500 eV (PAW, Γ point, dipole correction) then relaxed it for up to 12 steps, towards 0.12 eV/Å. Atoms tagged 0 stayed where the potentials put them, and those tagged 2 moved as one body. The undoped stacks' and crystalline oxides' values were calculated beforehand in the DFT code, with the same PAW files. A threshold shift is the vacuum step of a blank, which is the same stack with a layer of HfO₂, less this stack's.", "check_against_measurements": "This method missed its check: for six elements, differences between mean shifts were 0.32 V off, where 0.25 was allowed and predicting no change gives 0.44. That supports a large change's direction, and not its size. The other quantities are unchecked. No measured shift was compared for Ac. No measured shift was compared for Pb.", "limits": "There is no silicon channel, gate metal or fixed charge, and the layer was put at the interface by hand. The potentials have no explicit long-range electrostatics. PET-MAD's energies favour large dipoles more than r²SCAN's do, so it probably exaggerates differences between layers. The slab's free faces can set its gap. The melt's height is fixed by an assumed volume for each oxide, which the added thickness mostly repeats.", "note": "This is one small glass. Its step scatters from glass to glass by 0.6 to 1.2 V, depending on the layer, so only the mean of many is a prediction. A state's shares are as the DFT code divides it among the atoms, and another division would give other shares.", "zero_of_the_shifts": "The blank only adds HfO₂ to HfO₂, which should shift nothing, yet its vacuum step lies 0.26 ± 0.05 V from that of the stack with no layer, for an unknown cause. So the zero of these shifts is unsure by about that much, and those from the blank were mostly more negative than the measured ones.", "threshold_shift_of_all_cells_V": {"mean": -0.815, "standard_error": 0.072, "cells": 127, "mean_from_the_stack_with_no_layer": -0.549}, "r2SCAN": {"vacuum_step_hafnia_less_silica_eV": 0.096, "slab_gap_eV": 3.136, "highest_filled_state_shares": {"O": 0.95, "Si": 0.0, "Hf": 0.04, "Ac": 0.0, "Pb": 0.0}, "lowest_empty_state_shares": {"O": 0.39, "Si": 0.03, "Hf": 0.0, "Ac": 0.0, "Pb": 0.58}, "threshold_shift_V": -1.103, "largest_force_left_eV_per_angstrom": 0.975, "dopants": {"Ac": {"effective_coordination_number": 6.22, "oxygen_bond_angstrom": 2.552, "share_of_its_oxygens_on_Si": 0.23, "share_of_its_oxygens_on_Hf": 0.83}, "Pb": {"effective_coordination_number": 3.61, "oxygen_bond_angstrom": 2.398, "share_of_its_oxygens_on_Si": 0.5, "share_of_its_oxygens_on_Hf": 0.75}}, "Si_O_Si_bridges": 44, "oxygens_on_one_Si": 9, "O_O_bonds": 0}, "structure_from_the_learned_potentials": {"cell_angstrom": [10.5, 10.5, 30.0], "elements": "O Si O Si O O O O O O Si O Si O O O O Si O Si O O O Si O O Si O O O O Si Si Si O O Si O Si O O O O O O O Si Si Si O Si O Si Si O Si O O O O Si O Si Si O O O O O O Si O O Hf O O Hf Hf Hf Hf O Hf O O Hf O Hf Hf Hf Hf O Hf O O O Hf O O Hf Hf O O O O O O O O O O O Hf Hf O O O O O Hf O Hf Hf O Hf Hf O O O Hf O O O O O O O Hf O O O O O O O Ac O O O O O Ac Pb O O O O Ac Ac O Pb O Ac Ac", "tags": "0111001110100100101001000110011000001110001100011101000001111011111110112112122221121222211112211221122221221212112122212112111222211211111212111111111111111111111", "positions_angstrom": [[3.092, 1.121, 7.717], [1.312, 7.091, 11.959], [5.231, 6.447, 9.883], [5.57, 7.932, 10.446], [2.183, 6.984, 5.925], [3.866, 6.94, 7.966], [1.764, 2.032, 9.886], [0.344, 6.557, 10.739], [2.958, 0.393, 11.592], [9.058, 6.115, 8.635], [2.92, 9.535, 10.638], [5.565, 9.463, 7.558], [1.804, 0.98, 8.682], [2.155, 5.804, 12.569], [3.583, 2.873, 5.903], [0.832, 9.074, 6.564], [9.402, 2.156, 10.383], [8.568, 6.41, 7.124], [2.019, 9.995, 9.38], [7.041, 9.083, 8.12], [3.903, 4.361, 8.2], [0.054, 4.322, 9.265], [1.005, 6.893, 8.237], [4.42, 4.039, 6.685], [9.868, 6.897, 6.235], [5.828, 7.738, 12.029], [6.137, 8.664, 13.331], [9.535, 0.22, 5.556], [8.294, 2.97, 8.185], [2.581, 3.186, 11.984], [4.457, 9.134, 10.282], [8.001, 0.454, 6.089], [0.483, 0.132, 6.291], [3.167, 1.306, 6.112], [6.786, 10.088, 5.351], [8.024, 4.979, 6.502], [3.079, 4.72, 11.803], [7.083, 4.012, 12.845], [8.4, 4.666, 12.157], [7.524, 7.674, 7.366], [7.779, 2.079, 5.91], [0.487, 0.898, 7.737], [6.865, 8.701, 9.705], [7.15, 0.685, 14.866], [7.997, 10.326, 7.618], [5.934, 3.531, 6.892], [3.774, 6.914, 6.322], [9.121, 3.532, 9.504], [2.067, 1.762, 11.465], [2.331, 8.22, 11.344], [7.532, 3.424, 6.834], [4.602, 4.612, 12.352], [3.947, 5.738, 9.073], [5.308, 9.598, 5.961], [4.627, 8.132, 5.61], [0.841, 7.464, 6.713], [4.285, 0.281, 5.544], [6.788, 7.901, 14.591], [9.458, 9.782, 14.329], [8.59, 1.255, 12.664], [9.758, 2.152, 11.984], [4.343, 5.45, 5.858], [0.064, 5.991, 9.25], [5.582, 3.502, 13.04], [8.2, 4.42, 10.531], [0.59, 2.568, 16.803], [5.464, 1.943, 12.509], [2.965, 5.3, 10.275], [0.676, 1.43, 12.26], [1.712, 0.873, 5.479], [8.207, 0.104, 13.82], [4.932, 9.645, 13.743], [3.56, 3.179, 22.643], [6.344, 3.243, 20.26], [4.6, 6.428, 17.339], [8.76, 8.425, 24.597], [2.74, 7.009, 16.876], [10.057, 3.174, 24.225], [2.146, 8.427, 23.124], [4.809, 3.175, 24.227], [6.28, 10.175, 22.835], [4.942, 0.786, 18.55], [8.747, 8.332, 17.107], [8.809, 6.674, 22.639], [0.062, 8.412, 17.818], [8.76, 1.427, 24.597], [10.057, 6.674, 24.225], [10.058, 10.174, 24.226], [7.394, 1.424, 23.121], [1.03, 4.256, 17.619], [4.39, 9.446, 19.441], [3.029, 3.219, 20.337], [6.832, 10.438, 18.356], [8.809, 10.173, 22.64], [3.511, 8.427, 24.6], [4.902, 1.042, 14.562], [3.419, 8.639, 16.05], [3.51, 4.931, 24.601], [2.144, 4.928, 23.125], [0.951, 6.579, 20.543], [2.827, 0.856, 18.606], [0.701, 4.925, 24.647], [3.51, 1.428, 24.6], [8.76, 4.926, 24.598], [1.032, 6.676, 22.836], [0.469, 10.216, 16.875], [8.81, 3.175, 22.639], [5.954, 8.424, 24.645], [1.701, 6.93, 18.63], [6.282, 3.174, 22.836], [2.294, 5.142, 16.252], [4.808, 10.174, 24.226], [0.862, 1.15, 18.233], [0.835, 7.648, 16.138], [5.953, 1.424, 24.648], [7.041, 8.331, 21.055], [1.031, 3.175, 22.838], [1.032, 10.177, 22.837], [7.395, 4.924, 23.122], [4.718, 1.868, 20.273], [2.144, 1.426, 23.126], [8.557, 5.789, 19.289], [9.86, 5.384, 17.759], [7.394, 8.425, 23.122], [2.662, 10.073, 20.337], [9.78, 7.508, 19.659], [6.04, 2.691, 18.272], [3.56, 10.176, 22.642], [4.808, 6.674, 24.225], [6.28, 6.674, 22.835], [3.56, 6.678, 22.641], [3.004, 1.152, 14.427], [8.239, 3.675, 19.162], [0.702, 8.425, 24.649], [2.18, 5.026, 20.989], [0.846, 3.071, 19.469], [9.533, 3.022, 20.515], [6.93, 6.723, 18.644], [10.021, 5.049, 20.636], [0.702, 1.424, 24.649], [2.149, 8.214, 21.041], [5.953, 4.924, 24.647], [4.727, 4.457, 20.246], [2.156, 1.413, 21.058], [8.505, 9.821, 20.168], [5.228, 3.236, 14.601], [2.936, 3.728, 18.377], [0.632, 7.824, 13.195], [7.22, 5.022, 20.965], [9.668, 3.655, 12.542], [9.305, 7.284, 14.658], [7.971, 1.768, 17.307], [4.89, 0.991, 16.549], [7.317, 9.688, 12.702], [8.684, 6.092, 12.733], [0.83, 9.786, 19.375], [5.224, 6.887, 20.492], [4.598, 4.096, 16.819], [7.652, 1.732, 20.977], [6.726, 0.826, 11.05], [9.538, 1.339, 19.157], [6.195, 8.372, 16.973], [1.678, 9.805, 14.75]]}, "structure_after_r2SCAN": {"cell_angstrom": [10.5, 10.5, 30.0], "elements": "O Si O Si O O O O O O Si O Si O O O O Si O Si O O O Si O O Si O O O O Si Si Si O O Si O Si O O O O O O O Si Si Si O Si O Si Si O Si O O O O Si O Si Si O O O O O O Si O O Hf O O Hf Hf Hf Hf O Hf O O Hf O Hf Hf Hf Hf O Hf O O O Hf O O Hf Hf O O O O O O O O O O O Hf Hf O O O O O Hf O Hf Hf O Hf Hf O O O Hf O O O O O O O Hf O O O O O O O Ac O O O O O Ac Pb O O O O Ac Ac O Pb O Ac Ac", "tags": "0111001110100100101001000110011000001110001100011101000001111011111110112112122221121222211112211221122221221212112122212112111222211211111212111111111111111111111", "positions_angstrom": [[3.092, 1.121, 7.717], [1.165, 7.154, 11.948], [5.311, 6.346, 9.793], [5.511, 7.875, 10.328], [2.183, 6.984, 5.925], [3.866, 6.94, 7.966], [1.793, 1.906, 9.98], [0.251, 6.56, 10.72], [3.024, 0.295, 11.386], [9.058, 6.115, 8.635], [2.842, 9.464, 10.48], [5.565, 9.463, 7.558], [1.804, 0.98, 8.682], [2.064, 5.915, 12.553], [3.583, 2.873, 5.903], [0.832, 9.074, 6.564], [9.424, 2.136, 10.307], [8.568, 6.41, 7.124], [1.958, 9.91, 9.21], [7.041, 9.083, 8.12], [3.903, 4.361, 8.2], [0.046, 4.325, 9.242], [1.005, 6.893, 8.237], [4.42, 4.039, 6.685], [9.868, 6.897, 6.235], [5.635, 7.726, 11.923], [5.88, 8.771, 13.125], [9.535, 0.22, 5.556], [8.294, 2.97, 8.185], [2.398, 3.342, 11.847], [4.323, 8.937, 10.042], [8.001, 0.454, 6.089], [0.483, 0.132, 6.291], [3.167, 1.306, 6.112], [6.786, 10.088, 5.351], [8.024, 4.979, 6.502], [2.948, 4.827, 11.753], [6.99, 4.109, 12.865], [8.327, 4.658, 12.107], [7.524, 7.674, 7.366], [7.779, 2.079, 5.91], [0.487, 0.898, 7.737], [6.83, 8.692, 9.684], [6.782, 0.792, 14.6], [7.997, 10.326, 7.618], [5.934, 3.531, 6.892], [3.774, 6.914, 6.322], [9.126, 3.522, 9.49], [2.166, 1.714, 11.692], [2.167, 8.263, 11.305], [7.532, 3.424, 6.834], [4.498, 4.759, 12.254], [3.947, 5.738, 9.073], [5.308, 9.598, 5.961], [4.627, 8.132, 5.61], [0.841, 7.464, 6.713], [4.285, 0.281, 5.544], [6.495, 8.014, 14.4], [9.086, 9.799, 14.128], [8.424, 1.316, 12.501], [9.717, 2.134, 11.914], [4.343, 5.45, 5.858], [0.06, 5.989, 9.244], [5.458, 3.648, 12.954], [8.124, 4.348, 10.489], [0.088, 3.044, 16.337], [5.348, 2.136, 12.291], [2.888, 5.442, 10.226], [0.59, 1.363, 12.234], [1.712, 0.873, 5.479], [7.895, 0.185, 13.612], [4.698, 9.768, 13.526], [2.996, 3.64, 22.198], [5.813, 3.69, 19.814], [3.944, 7.072, 17.376], [8.196, 8.886, 24.152], [2.189, 7.481, 16.532], [9.493, 3.635, 23.78], [1.582, 8.888, 22.679], [4.245, 3.636, 23.782], [5.717, 10.636, 22.39], [4.401, 1.218, 18.161], [8.232, 8.881, 16.927], [8.245, 7.135, 22.194], [-0.434, 8.963, 17.508], [8.196, 1.888, 24.152], [9.493, 7.135, 23.78], [9.494, 10.635, 23.781], [6.83, 1.886, 22.676], [0.562, 4.689, 17.164], [3.847, 9.905, 19.057], [2.484, 3.677, 19.842], [6.298, 10.915, 17.96], [8.245, 10.634, 22.195], [2.947, 8.888, 24.156], [4.571, 1.185, 14.205], [2.97, 8.911, 15.472], [2.947, 5.392, 24.156], [1.581, 5.389, 22.68], [0.391, 7.034, 20.151], [2.314, 1.321, 18.226], [0.137, 5.386, 24.202], [2.947, 1.889, 24.155], [8.197, 5.387, 24.153], [0.468, 7.138, 22.391], [0.036, 10.721, 16.46], [8.247, 3.636, 22.194], [5.39, 8.885, 24.2], [1.101, 7.393, 18.272], [5.718, 3.635, 22.391], [1.868, 5.648, 15.878], [4.244, 10.635, 23.781], [0.365, 1.633, 17.812], [0.339, 8.178, 15.864], [5.389, 1.885, 24.203], [6.496, 8.772, 20.596], [0.468, 3.636, 22.393], [0.468, 10.638, 22.392], [6.831, 5.386, 22.677], [4.186, 2.323, 19.893], [1.58, 1.887, 22.681], [8.067, 6.241, 18.767], [9.323, 5.85, 17.168], [6.83, 8.886, 22.677], [2.139, 10.554, 19.958], [9.239, 7.944, 19.291], [5.499, 3.053, 17.813], [2.996, 10.637, 22.197], [4.244, 7.135, 23.78], [5.717, 7.135, 22.39], [2.996, 7.139, 22.196], [2.758, 1.383, 13.472], [7.702, 4.134, 18.702], [0.139, 8.886, 24.204], [1.658, 5.47, 20.536], [0.337, 3.587, 18.994], [8.99, 3.487, 20.067], [6.405, 6.95, 18.06], [9.477, 5.479, 20.166], [0.139, 1.885, 24.204], [1.57, 8.702, 20.612], [5.389, 5.385, 24.202], [4.194, 4.887, 19.572], [1.57, 1.904, 20.617], [7.959, 10.297, 19.726], [4.983, 3.333, 14.478], [2.453, 4.024, 17.831], [0.375, 7.867, 13.125], [6.647, 5.45, 20.536], [9.582, 3.632, 12.492], [8.932, 7.272, 14.624], [7.462, 2.168, 16.862], [4.294, 0.969, 16.124], [7.027, 9.807, 12.461], [8.608, 6.119, 12.578], [0.289, 10.312, 18.994], [4.663, 7.312, 20.008], [4.279, 4.788, 16.613], [7.118, 2.205, 20.527], [6.604, 1.02, 10.845], [9.038, 1.834, 18.714], [5.619, 8.887, 16.576], [1.152, 10.058, 14.309]]}, "run_times": ["melt and quench of 2 cells with the learned potential PET-MAD, 64 runs (163 atoms): 2,033 to 6,212 s each on 4 vCPUs (AMD EPYC, Intel Xeon).", "r²SCAN relaxation, 128 runs (163 atoms): 341 to 1,994 s each on 16 vCPUs (AMD EPYC, Intel Xeon).", "HSE06 single point, 4 runs (163 atoms): 802 to 1,280 s each on 16 vCPUs (AMD EPYC, Intel Xeon)."]}